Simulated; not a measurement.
{"formula": "Y3InC3", "space_group": "Pmma", "property": "band gap", "method": {"name": "HSE06, without phonons or spin–orbit coupling", "program": "dft", "known_error": "In our tests HSE06 closed several narrow gaps, of up to 0.3 eV, and an optical one of 0.75 eV. A zero can also be false where the real crystal has a lower symmetry."}, "structure": {"cell": {"a": 7.11, "b": 3.585, "c": 10.278}, "sites": [["Y", "2e", 0.25, 0, 0.0399], ["Y", "4j", 0.0138, 0.5, 0.2915], ["In", "2e", 0.25, 0, 0.5049], ["C", "2e", 0.25, 0, 0.2806], ["C", "4j", 0.0074, 0.5, 0.9362]], "relaxed_in": "r²SCAN", "starting_structure": "a guess, made by putting other elements into another crystal's structure, and relaxing or resizing it with learned potentials"}, "values": {"band_gap_eV": 0.0, "band_gap_with_spin_orbit_eV": null}, "ground_state": {"method": "r²SCAN", "program": "dft", "energy_above_hull_meV_per_atom": 21, "band_gap_eV": 0.0, "magnetic_order": "none"}, "notes_on_the_results": {"notes": ["HSE06 with spin–orbit coupling wasn't run, since so plain a metal would have no gap with it either."]}, "run_times": {"this_property": ["HSE06 single point with band energies (14 atoms, 72 k-points, bands at 6 k-points): 35 s on 16 vCPUs (AMD EPYC)."]}}